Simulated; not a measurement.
{"formula": "Np2O(PO4)2", "space_group": "Cmce", "property": "magnetic ground state among collinear orders", "method": {"name": "r²SCAN", "program": "dft", "known_error": "On compounds of Ce, Yb and the actinides in our tests, it told rightly whether a magnet has a net moment or is an antiferromagnet in 29 of 41, and gave moments to 30 of 43 that have no magnetic order."}, "notes": ["The moments are spins alone, and a site's is that within a sphere whose radius is about 0.4 of its atom's shortest bond.", "A label such as O1 counts that element's sites, in the structure's order.", "The values with spin–orbit coupling rest on a further run, with no atom moved and the spins started along c. All the others leave it out. A small change in an actinide's spin doesn't show that the coupling matters little.", "A partly filled 5f shell has several states in r²SCAN, and a calculation can end in one that is up to 0.1 eV per atom above the lowest, with another gap and another ranking of the magnetic orders.", "The moments on neptunium are the spins alone, without the orbital moment, which opposes the spin and is usually as large or larger. The real moments on neptunium, and their order, may be quite different, or they may vanish.", "r²SCAN puts the filled 5f levels of neptunium too high and the empty ones too low, so the real gap may be much wider than r²SCAN's, as it was by 1.5 to 2 eV in our tests of three dioxides."], "caution": "Some of these results are doubtful; see the notes after them.", "structure": {"cell": {"a": 7.053, "b": 9.087, "c": 12.583}, "sites": [["Np", "8f", 0, 0.2068, 0.0694], ["P", "8f", 0, 0.1056, 0.358], ["O", "4a", 0, 0, 0], ["O", "8f", 0, 0.0604, 0.6252], ["O", "8f", 0, 0.1405, 0.2404], ["O", "16g", 0.1696, 0.1791, 0.4167]], "relaxed_in": "r²SCAN", "starting_structure": "a guess, made by putting other elements into another crystal's structure, and relaxing or resizing it with learned potentials"}, "values": {"magnetic_order": "ferromagnetic", "kind_of_order_is_decided_in_this_method": false, "net_moment_μB_per_formula_unit": 6.0, "magnetisation_T": 0.35, "site_moments_μB": {"Np": 2.48, "O1": -0.06}, "with_spin_orbit": {"sizes_of_spin_moments_μB": {"Np": 2.35}, "net_spin_moment_μB_per_formula_unit": 5.72}, "without_it_on_the_same_k_points": {"sizes_of_spin_moments_μB": {"Np": 2.48}, "net_spin_moment_μB_per_formula_unit": 6.0}, "list_of_orders": [{"order": "spins opposed in all of the Np–Np pairs at 4.01 Å, none at 4.14 Å and all at 5.75 Å", "energy_meV_per_magnetic_atom": -0.9}, {"order": "spins opposed in all of the Np–Np pairs at 4.01 Å, none at 4.14 Å and 2/3 at 5.75 Å", "energy_meV_per_magnetic_atom": -0.5}, {"order": "spins opposed in all of the Np–Np pairs at 4.01 Å, all at 4.14 Å and none at 5.75 Å", "energy_meV_per_magnetic_atom": -0.5}, {"order": "spins opposed in half of the Np–Np pairs at 4.01 Å, none at 4.14 Å and half at 5.75 Å", "energy_meV_per_magnetic_atom": -0.4}, {"order": "parallel spins", "energy_meV_per_magnetic_atom": 0}]}, "ground_state": {"method": "r²SCAN", "program": "dft", "energy_above_hull_meV_per_atom": 0}, "notes_on_the_results": {"notes": ["By their coarse meshes of k-points, the list's energies can be several meV off.", "The lowest orders that were compared lie within 1 meV per magnetic atom of each other, so in this method the crystal would order only below about 10 K, if at all, unless other pairs of spins couple more strongly.", "The magnetic order is undecided, since the lowest states are too close to rank with confidence. One of them has opposed spins and no net moment, and the values are for another. The pairs that O bridges at over 140° are Np–O–Np at 4.14 Å (180°).", "No state is clearly lower than this one, of those found from 13 collinear starts. The list's distances and energies, per Np, are from rougher runs with fewer k-points, on the structure relaxed from parallel spins. With the full k-points, and relaxed only where that promised a gain, the best other state lies 0.8 meV per Np lower. That is so slight that parallel spins are shown by convention. The gap depends on the order: in r²SCAN and on the same k-points, another state, with opposed spins and no net moment, has a gap that is 0.11 eV wider. In the rougher runs, an opposed order at −0.4 meV per Np has a gap in r²SCAN that is 0.36 eV wider than parallel spins'. The list leaves out further states, from −0.4 up."]}}